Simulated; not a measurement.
{"formula": "LaSc2Pd9", "space_group": "P4/mmm", "property": "relaxed structure and formation energy", "method": {"name": "r²SCAN", "program": "dft", "known_error": "On alloys and other crystals with few anions or none in our tests, it missed measured formation enthalpies by 0.05 eV per atom and volumes by 1.5% on average. Its competing phases and elements may have used any of our builds. Put on one zero, their energies agreed within 0.13 meV per atom in nine of ten, but about one magnetic run in fifty ended in another state."}, "notes": ["A learned potential took the relaxation's first steps, and DFT finished it. No distortion of lower symmetry was looked for, except any that an order of spins or orbitals brings, so the crystal may be unstable against one.", "The hull is built from a list of measured and predicted phases of these elements, in the same method. Most of those were relaxed by a learned potential and then loosely by DFT, which in a few left the potential's cell as it was.", "In our tests the cohesive energies of 22 transition metals missed by 0.4 eV per atom on average, and a compound carries its elements' errors in proportion.", "The states at the Fermi level are averaged over about 0.1 eV.", "A label such as Pd1 counts that element's sites, in the structure's order.", "The formation energy is relative to double hcp La, hcp Sc (ferromagnetic in r²SCAN, unlike the real metal; the moments lower that metal by about 40 meV per Sc atom) and fcc Pd (ferromagnetic in r²SCAN, unlike the real metal; the moments lower that metal by about 10 meV per Pd atom).", "Our list of phases has no other structure of this formula, so none was compared."], "values": {"formation_energy_eV_per_atom": -0.84, "energy_above_hull_meV_per_atom": 11, "cohesive_energy_eV_per_atom": 4.91, "band_gap_eV": 0.0, "states_at_fermi_level_per_eV_per_atom": 0.41, "unenhanced_sommerfeld_coefficient_mJ_per_K2_per_mol_of_atoms": 0.97, "density_g_per_cm3": 9.87, "volume_Å3_per_atom": 16.64, "magnetic_order": "none", "dimensions_of_bonding": 3, "is_polar": false, "nearest_neighbours_Å": {"Pd–Pd": 2.79, "Sc–Pd": 2.79, "La–Pd": 2.88}, "neighbours": {"La": "12 Pd (4 at 2.88 and 8 at 2.98 Å) [cuboctahedron]", "Sc": "12 Pd (4 at 2.79, 4 at 2.81 and 4 at 2.88 Å) [cuboctahedron]", "Pd1": "4 La at 2.88 Å and 8 Pd at 2.98 Å [cuboctahedron]", "Pd2": "4 Sc at 2.79 Å and 8 Pd (4 at 2.81 and 4 at 2.88 Å) [cuboctahedron]", "Pd3": "8 Pd (4 at 2.79 and 4 at 2.81 Å) and 4 Sc at 2.88 Å [cuboctahedron]", "Pd4": "8 Pd (2 at 2.79, 4 at 2.88 and 2 at 2.98 Å), 2 Sc at 2.81 Å and 2 La at 2.98 Å [cuboctahedron]"}, "shortest_distances_of_other_pairs_Å": {"Sc–Sc": 3.83}, "lowest_mixture_of_other_formulas": [{"formula": "ScPd3", "space_group": "Pm-3m", "share_of_atoms": 0.667, "formation_energy_eV_per_atom": -0.867, "structure_is_from": "the Materials Project"}, {"formula": "LaPd3", "space_group": "Pm-3m", "share_of_atoms": 0.333, "formation_energy_eV_per_atom": -0.82, "structure_is_from": "the Materials Project"}], "energy_above_that_mixture_meV_per_atom": 11}, "structure": {"cell": {"a": 4.068, "c": 12.06}, "sites": [["La", "1a", 0, 0, 0], ["Sc", "2g", 0, 0, 0.3412], ["Pd", "1c", 0.5, 0.5, 0], ["Pd", "2e", 0, 0.5, 0.5], ["Pd", "2h", 0.5, 0.5, 0.3391], ["Pd", "4i", 0, 0.5, 0.1808]], "relaxed_in": "r²SCAN", "before_relaxation": {"source": "a calculated one from the Alexandria database", "space_group": "P4/mmm", "cell": {"a": 4.112, "c": 12.089}, "sites": [["La", "1a", 0, 0, 0], ["Sc", "2g", 0, 0, 0.3415], ["Pd", "1c", 0.5, 0.5, 0], ["Pd", "2e", 0, 0.5, 0.5], ["Pd", "2h", 0.5, 0.5, 0.3391], ["Pd", "4i", 0, 0.5, 0.1804]]}}, "notes_on_the_results": {"notes": ["The relaxed crystal is itself among the listed phases, one from Alexandria.", "No lower state came from starting with parallel spins."]}, "run_times": {"relaxation_and_ground_state": ["The learned potential PET-MAD, first guess at the structure, which DFT may not use (12 atoms): 11 s on 4 vCPUs (Intel Xeon).", "r²SCAN single point, 5 runs (12 atoms): from 17 s (50 k-points, spin-polarised) to 44 s (432 k-points) on 4 vCPUs, summing to 2.2 min.", "r²SCAN relaxation, 2 runs (12 atoms, 4 steps): 10 s (243 k-points) and 14 s (432 k-points) on 16 vCPUs (AMD EPYC).", "r²SCAN single point with band energies (12 atoms, 256 k-points, bands at 130 k-points): 15 s on 16 vCPUs (AMD EPYC).", "Together these used 20 vCPU-minutes."]}}